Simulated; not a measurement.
{"formula": "InSb", "space_group": "F-43m", "property": "core-level binding energy in X-ray photoemission", "of": {"line": "Sb 3d5/2"}, "method": {"name": "HSE06 without the valence electrons' spin–orbit coupling, with a core electron taken out of one atom in a supercell of 32 atoms, and the valence electrons relaxed (ΔSCF)", "program": "dft", "known_error": "In our tests without moments, this calculation in HSE06 put 15 measured lines of elements past Ti too low by 0.4 to 2.8 eV, so only differences between one element's crystals should be set against measurements."}, "notes": ["The hole leaves the supercell charged. The DFT code adds 0.12 eV for its periodic images, with the electrons' permittivity of 16.3 that it gives in r²SCAN.", "Counted from the valence band's top, an energy tells as much of that top as of the atom's charge, and a spectrum that is counted from the Fermi level would lie higher.", "If the valence band's top is mainly of the p states of Sb, spin–orbit coupling would raise it, and the energy with it, by tenths of an eV.", "The energies are the calculation's own, with no measured line to set their scale. In the supercell, the DFT code's search for a lower state of the electrons was off. Satellites, vibrations and surfaces are left out.", "The remaining notes are on the crystal's structure and ground state.", "With spin–orbit coupling a gap in r²SCAN+rVV10 is usually too narrow, so it needn't be nearer the real one than the gap without."], "caution": "The crystal's structure or ground state is in some doubt; see the notes after the results.", "structure": {"cell": {"a": 6.521}, "sites": [["In", "4a", 0, 0, 0], ["Sb", "4c", 0.25, 0.25, 0.25]], "relaxed_in": "r²SCAN+rVV10", "starting_structure": "a measured one from the Crystallography Open Database"}, "values": {"binding_energy_from_the_valence_band_top_eV": 524.72, "counted_from": "the valence band's top"}, "ground_state": {"method": "r²SCAN+rVV10", "program": "dft", "energy_above_hull_meV_per_atom": 0, "magnetic_order": "none"}, "notes_on_the_results": {"notes": ["The same calculation in plain r²SCAN gives 527.43 eV. Part of that difference is the core's own, and alike in all of the element's crystals.", "The remaining notes are on the crystal's structure and ground state.", "In r²SCAN+rVV10, a gap as narrow as this crystal's is often half the real one, or less."]}, "run_times": {"this_property": ["HSE06 single point (2 atoms, 128 k-points): 7 s on 16 vCPUs (AMD EPYC).", "r²SCAN DFPT permittivity and Born charges with their ground state (2 atoms, 8×8×8 k-mesh, 13×13×13 k-mesh for the density and further k-points of its own for the field's response): 17 s on 4 vCPUs (AMD EPYC).", "pydefect, image-charge correction: 2 s on 4 vCPUs (AMD EPYC).", "HSE06 ΔSCF core-level binding energy from a ground state and a spin-polarised core-hole run (32 atoms, 2×2×2 k-mesh): 8.2 min on 32 vCPUs (AMD EPYC).", "r²SCAN+rVV10 single point (2 atoms, 128 k-points): 3 s on 4 vCPUs (AMD EPYC).", "r²SCAN single point (2 atoms, 128 k-points): 3 s on 4 vCPUs (Intel Xeon).", "r²SCAN ΔSCF core-level binding energy from a ground state and a spin-polarised core-hole run (32 atoms, 2×2×2 k-mesh): 20 s on 16 vCPUs (AMD EPYC).", "Together these used 4.5 vCPU-hours."]}}